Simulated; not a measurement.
{"formula": "Ge4Te3Se", "space_group": "R3m", "property": "surface energy and band edges", "of": {"face": "(0 0 0 1)", "terminations": ["4 Ge, with Se at 1.32 Å beneath it as cut", "3 Te, with Se at 0.14 Å beneath it as cut"]}, "method": {"name": "r²SCAN+rVV10 on a slab", "program": "dft"}, "notes": ["The cut breaks 15.3 Ge–Te (3.15 to 3.19 Å) bonds per nm², for the two new faces together.", "The slab's two sides differ, so its energy and stress are their means, and any pair of numbers is in the order of the terminations.", "The slab is bare and stoichiometric. A learned potential (PET-OMat) chose its cut.", "The values leave out spin–orbit coupling.", "The remaining notes are on the crystal's structure and ground state.", "The ground state's two gaps alone don't show whether spin–orbit coupling has inverted the bands."], "caution": "Some of these results are doubtful; see the notes after them.", "values": {"mean_surface_energy_J_per_m2": null, "ionisation_energy_eV": null, "electron_affinity_eV": null}, "structure": {"cell": {"a": 8.236, "c": 10.785}, "sites": [["Ge", "3a", 0, 0, 0], ["Ge", "9b", 0.1575, 0.8425, 0.3335], ["Te", "9b", 0.1664, 0.8336, 0.802], ["Se", "3a", 0, 0, 0.4559]], "relaxed_in": "r²SCAN+rVV10", "starting_structure": "an ordered model of a disordered alloy, made by putting other elements into a structure from the Materials Project or the Crystallography Open Database and relaxing it with the learned potential PET-OMat", "slab": {"atoms": 40, "thickness_A": 18.0, "surface_cell": {"a": 8.24, "b": 8.24, "gamma": 120.0}}}, "ground_state": {"method": "r²SCAN+rVV10", "program": "dft", "energy_above_hull_meV_per_atom": 47, "magnetic_order": "none"}, "notes_on_the_results": {"notes": ["As cut, the slab seems to have an electric field inside, from a polar cut or from charge that passes between its sides, and it wasn't relaxed. Another termination of this face needn't have one. Such a field tilts a slab's levels, and makes its energy depend on its thickness. So its figures are unreliable, and none is given as a value.", "The remaining notes are on the crystal's structure and ground state.", "In r²SCAN+rVV10, a gap as narrow as this crystal's is often half the real one, or less."], "on_the_method": {"known_error": "None applies, since it gives no value."}}, "run_times": {"this_property": ["The learned potential PET-OMat, first guess at the structure, which DFT may not use (8 atoms): 7 s on 4 vCPUs (Intel Xeon).", "The learned potential PET-OMat, screening and relaxations of candidate slabs, 5 runs (at most 128 atoms): from 37 s (1 face) to 2.8 min (12 faces) on 16 vCPUs, summing to 6.0 min.", "r²SCAN+rVV10 single point, 26 runs: from 9 s (16 atoms, 96 k-points) to 7.2 min (112 atoms, 24 k-points, cell with vacuum) on 16 vCPUs (AMD EPYC), summing to 34 min.", "r²SCAN+rVV10 single point, 5 runs: from 18 s (8 atoms, 150 k-points) to 31 s (24 atoms, 6 k-points, cell with vacuum) on 4 vCPUs (AMD EPYC), summing to 1.9 min.", "r²SCAN+rVV10 relaxation in a fixed cell, 4 runs (cell with vacuum): from 41 s (24 atoms, 12 k-points, 6 steps) to 5.4 min (112 atoms, 6 k-points, 6 steps) on 16 vCPUs (AMD EPYC), summing to 10 min.", "r²SCAN+rVV10 single point with band energies, 2 runs (cell with vacuum): 1.9 min (40 atoms, 20 k-points, bands at 29 k-points) and 7.0 min (112 atoms, 6 k-points, bands at 14 k-points) on 16 vCPUs (AMD EPYC).", "r²SCAN+rVV10 single point with band energies, 2 runs (8 atoms, bands at 1 k-point): 8 s (108 k-points) and 9 s (80 k-points) on 4 vCPUs (AMD EPYC).", "HSE06 single point with band energies (8 atoms, 80 k-points, bands at 4 k-points): 32 s on 16 vCPUs (AMD EPYC).", "HSE06 single point (24 atoms, 6 k-points, cell with vacuum): 9.0 min on 16 vCPUs (AMD EPYC).", "HSE06 single point (80 atoms, 2 k-points, cell with vacuum): 37 min on 32 vCPUs (Intel Xeon).", "Together these used 38 vCPU-hours.", "These runs were for 8 cuts of its faces together."]}}